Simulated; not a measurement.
{"material": "A free film of rutile (P4₂/mnm) TiO2 with (101) faces, 6 layers of cations thick, in a 2×1 cell, at its crystal's own lattice, with 5 × (HF taken up) on each face of the cell", "series": ["A free film of rutile (P4₂/mnm) TiO2 with (101) faces, 6 layers of cations thick, in a 2×1 cell, at its crystal's own lattice, with both faces ended alike. What changes is the ending.", "A free film of rutile (P4₂/mnm) TiO2 with (101) faces, 6 layers of cations thick, in a 2×1 cell, at its crystal's own lattice, with n × (HF taken up) on each face of the cell. What changes is the number n.", "A free film of a compound in the phase rutile (P4₂/mnm) with (101) faces, 6 layers of cations thick, in a 2×1 cell, at its crystal's own lattice, with 5 × (HF taken up) on each face of the cell. What changes is the compound."], "method": "Plane-wave PAW DFT in VASP 6.6.1, with static nuclei and a 600 eV cutoff, on a neutral periodic film of Ti24O48F10H10 with 14 Å of vacuum and a dipole correction. It was cut from the crystal's r²SCAN+rVV10 structure (indexed on a cell of 4.584, 4.584 and 2.951 Å at 90.0°, 90.0° and 90.0°), with a face of 9.168 × 5.451 Å at 90.0°. Energies are on a 1×2 k-mesh that is shifted off Γ. Levels are on a 2×2 one with Γ, which can miss a band's edge, and so are HSE06's energies, as differences from r²SCAN+rVV10's. One-shot HSE06 is HSE06's energy and levels on r²SCAN+rVV10's orbitals, without self-consistency. There is no vibrational energy, substrate or electrode. The learned potential PET-MAD, with an electrostatic term of ours, relaxed 796 arrangements of a face on 1 cut of the crystal, with the inside held, and then 48 whole films. It also relaxed 8 starts made from the forms that like films take at another thickness or strain, in a smaller cell or in a like compound. With steps from PET-MAD, r²SCAN+rVV10 relaxed 6 structures, and this is the lowest that keeps the phase. The others ended +0.08, +0.09, +0.16, +0.19 and +0.19 eV from it. No larger cell was searched, and no other phase unless this film or a like one fell into it. Its cations were cut only as they can be in the face's smallest cell. Every atom was free, with no symmetry. The other functionals' values are single points on that structure and on its crystal's. By our own marks, a film keeps its phase if at most a twentieth of its middle layers' bonds break, as few are new, and as vectors they lie within 0.35 Å of the crystal's on average. A bond that moves by over 1.2 Å counts as broken.", "known_errors": ["We have no measured energy for this sort of ending.", "The crystals' ionisation energies in HSE06, one-shot or self-consistent, against 9 from photoemission on oxides and GaN: 7% off on average (our mark is 10%), and 3 are too large in size; the changes between them are 71% off (mark 50%), and 24 of 27 go the right way. This missed our marks.", "A search with twice the effort, from another seed, found a lower form, by over 0.02 J/m², in 3 of 34 films with an ending or moved ions that keep their phase. The largest gain was 0.09 J/m², or 8% of their mean surface energy.", "The records give the forms so found, but a film with no such start may have missed as much.", "With hydrogen on the faces, the levels depend on which of several nearly tied arrangements is lowest. In 33 of our first 94 watered films with several forms, those within 0.1 eV of each other differed by over 0.5 eV in the vacuum's step, and by up to 1.9 eV, or 30% of an ionisation energy.", "In PBEsol, Quantum ESPRESSO's energies for each area differ from VASP's by 1.1% on average, in 82 of our bare films.", "On average over the 83 of our bare TiO2 films that had both, one-shot HSE06 differs from self-consistent HSE06 by 1.2% in the energy for each area, -0.04 eV (-0.4%) in the ionisation energy and +0.40 eV (+10.1%) in the gap.", "All these functionals put the anatase, brookite and α-PbO₂-type crystals under rutile, but calorimetry has the first two 27 and 7 meV per cation over it (Ranade et al., 2002), so comparisons of TiO2's phases are biased against rutile."], "doubts": ["Some of these results are doubtful; see the notes after them."], "thickness_at_the_crystal's_density_nm": 1.49, "r²SCAN+rVV10_phase": "Of the 72 bonds that its middle has as cut, it has broken 0, and it has made 0 new. As vectors they lie 0.06 Å from the crystal's. The coordination there is 5.9. So it keeps its phase.", "energies": {"about": "The film's energy over that of its crystal and the gases, for the area of its two faces, so it's their mean. The cell takes up 10 HF, as free molecules at 0 K.", "surface_energy_J_per_m2": {"r²SCAN+rVV10": -1.136, "r²SCAN": -1.189, "PBEsol": -1.094, "LDA": -1.386, "one-shot HSE06": -1.038}, "the_compound's_usual_phase": "rutile (P4₂/mnm)", "the_film's_energy_over_that_phase's_crystal_and_the_gases_meV_per_cation": {"r²SCAN+rVV10": -295.3, "r²SCAN": -309.0, "PBEsol": -284.3, "LDA": -360.2, "one-shot HSE06": -269.8}, "coverage": "10.00 × (HF taken up) per nm²", "energy_of_the_change_from_the_bare_film_eV": {"for": "each (HF taken up)", "r²SCAN+rVV10": -1.621, "r²SCAN": -1.515, "PBEsol": -1.386, "LDA": -1.715, "one-shot HSE06": -1.336, "methods_agree_on_the_sign": "yes"}}, "r²SCAN+rVV10_stress": {"about": "The film's stress beyond its crystal's, as the mean of its two faces. It's positive where a face would shrink, and x is along the cell's first axis.", "surface_stress_N_per_m": {"xx": -1.19, "yy": -0.93, "xy": -0.29}}, "levels_eV": {"the_top's_vacuum_over_the_bottom's": {"r²SCAN+rVV10": 0.0, "r²SCAN": 0.0, "PBEsol": 0.0, "LDA": 0.0}, "about_the_edges": "Against the vacuum beside each face. The film's own edges are its last filled and first empty levels, wherever in the film they lie. The crystal's edges are those of the bulk, placed by the mean potential at the middle layers' cations, so they leave out surface states and confinement.", "the_film's_own_edges": {"r²SCAN+rVV10": {"top": {"ionisation_energy": 7.69, "electron_affinity": 5.3}, "bottom": {"ionisation_energy": 7.7, "electron_affinity": 5.31}, "gap": 2.39}, "one-shot HSE06": {"top": {"ionisation_energy": 8.39, "electron_affinity": 4.4}, "bottom": {"ionisation_energy": 8.39, "electron_affinity": 4.4}, "gap": 3.99}}, "the_crystal's_edges": {"r²SCAN+rVV10": {"top": {"ionisation_energy": 7.61, "electron_affinity": 5.41}, "bottom": {"ionisation_energy": 7.61, "electron_affinity": 5.41}, "gap": 2.2}, "one-shot HSE06": {"top": {"ionisation_energy": 8.29, "electron_affinity": 4.49}, "bottom": {"ionisation_energy": 8.3, "electron_affinity": 4.49}, "gap": 3.81}}, "change_in_the_crystal's_ionisation_energy_from_the_bare_film_as_the_faces'_mean": {"r²SCAN+rVV10": 0.72, "one-shot HSE06": 0.72, "methods_agree_on_the_sign": "yes"}}, "r²SCAN+rVV10_structure": {"about": "Coordinations are Hoppe's effective ones, with their weighted bond lengths. An anion's charge is Bader's, with its hydrogens'. A face's anions are those down to 1.2 Å under its outer layer of cations.", "space_group_within_0.05_A": "P-1", "its_cut_leaves_two_like_faces": true, "the_crystal": {"coordination": 6.0, "bond_A": 1.954, "bader_charge_e": 2.37, "anions": ["8 O on 3 cations at 1.95 Å, -1.18 e"]}, "layers_of_cations_from_the_top": {"coordination": [5.5, 5.9, 5.9, 5.9, 5.9, 5.5], "bond_A": [1.908, 1.952, 1.952, 1.952, 1.952, 1.908], "bader_charge_e": [2.4, 2.37, 2.36, 2.36, 2.37, 2.4]}, "spacings_between_them_A": [2.512, 2.46, 2.501, 2.46, 2.513], "their_changes_from_the_crystal's_percent": [1.3, -0.8, 0.8, -0.8, 1.3], "each_face's_anions_and_any_foreign_ones_inside": {"top": ["3 F on 1 cation at 1.81 Å, -0.66 e", "2 F on 2 cations at 1.99 Å, -0.73 e", "1 O on 2 cations at 1.80 Å, -1.03 e", "4 O on 3 cations at 1.95 Å, -1.17 e", "1 OH on 2 cations at 1.99 Å, -0.59 e", "1 OH2 on 0 cations, +0.06 e", "1 OH2 on 1 cation at 2.05 Å, +0.06 e"], "bottom": ["3 F on 1 cation at 1.81 Å, -0.66 e", "2 F on 2 cations at 1.99 Å, -0.73 e", "1 O on 2 cations at 1.80 Å, -1.03 e", "4 O on 3 cations at 1.95 Å, -1.17 e", "1 OH on 2 cations at 1.99 Å, -0.58 e", "1 OH2 on 0 cations, +0.06 e", "1 OH2 on 1 cation at 2.05 Å, +0.06 e"]}, "cell_A": [[9.168, 0.0, 0.0], [0.0, 5.451, 0.0], [0.0, 0.0, 32.7]], "fractional_positions": {"O": "0.0674 0.5398 0.7861; 0.8473 0.3817 0.7447; 0.5963 0.2179 0.7137; 0.6440 0.7100 0.7101; 0.8432 0.1384 0.6673; 0.9001 0.6425 0.6670; 0.3980 0.6441 0.6662; 0.3473 0.1462 0.6658; 0.6514 0.4252 0.6376; 0.5934 0.9260 0.6367; 0.0944 0.9210 0.6367; 0.1505 0.4195 0.6366; 0.8451 0.8517 0.5910; 0.8999 0.3515 0.5909; 0.4009 0.3527 0.5907; 0.3456 0.8514 0.5905; 0.6505 0.1283 0.5611; 0.5962 0.6279 0.5610; 0.0954 0.6283 0.5610; 0.1501 0.1288 0.5608; 0.3459 0.5590 0.5149; 0.9004 0.0580 0.5149; 0.4005 0.0586 0.5148; 0.8459 0.5582 0.5147; 0.6505 0.8360 0.4852; 0.0959 0.3355 0.4851; 0.5960 0.3362 0.4851; 0.1505 0.8351 0.4851; 0.3463 0.2654 0.4392; 0.4010 0.7659 0.4390; 0.9002 0.7662 0.4389; 0.8459 0.2659 0.4389; 0.1508 0.5429 0.4095; 0.0955 0.0416 0.4093; 0.5965 0.0427 0.4091; 0.6513 0.5426 0.4089; 0.3459 0.9747 0.3634; 0.4021 0.4732 0.3633; 0.9030 0.4683 0.3633; 0.8450 0.9691 0.3623; 0.1491 0.2482 0.3342; 0.0984 0.7503 0.3337; 0.5962 0.7519 0.3330; 0.6532 0.2560 0.3326; 0.8524 0.6843 0.2898; 0.9001 0.1764 0.2863; 0.6491 0.0129 0.2553; 0.4288 0.8555 0.2139", "H": "0.0676 0.7143 0.7812; 0.1610 0.4845 0.7759; 0.9362 0.4564 0.7586; 0.8511 0.2069 0.7509; 0.5323 0.2994 0.7332; 0.9642 0.0949 0.2668; 0.6455 0.1877 0.2490; 0.5600 0.9386 0.2414; 0.3351 0.9108 0.2241; 0.4284 0.6810 0.2188", "F": "0.9141 0.9058 0.7406; 0.3375 0.4066 0.7400; 0.3881 0.9076 0.7386; 0.1045 0.2008 0.7086; 0.1414 0.6989 0.7075; 0.3549 0.6954 0.2925; 0.3919 0.1935 0.2914; 0.1083 0.4867 0.2613; 0.1588 0.9878 0.2600; 0.5824 0.4889 0.2594", "Ti": "0.4992 0.9202 0.6944; 0.7437 0.4572 0.6905; 0.2632 0.4312 0.6882; 0.9839 0.9360 0.6879; 0.2465 0.1332 0.6144; 0.7400 0.1385 0.6142; 0.0028 0.6320 0.6128; 0.5004 0.6512 0.6123; 0.4951 0.3387 0.5395; 0.7555 0.8411 0.5385; 0.9938 0.3395 0.5380; 0.2455 0.8496 0.5369; 0.2508 0.5446 0.4631; 0.5025 0.0547 0.4620; 0.7408 0.5531 0.4615; 0.0011 0.0555 0.4605; 0.9960 0.7430 0.3877; 0.4936 0.7621 0.3871; 0.7563 0.2558 0.3857; 0.2500 0.2610 0.3855; 0.5125 0.4584 0.3120; 0.2331 0.9632 0.3117; 0.7527 0.9372 0.3094; 0.9972 0.4742 0.3055"}}, "notes_on_the_results": {"doubts": ["Some of its molecules are on no cation, and can turn at little cost, so its levels and the vacuum's step are those of just one of many nearly tied arrangements."]}, "run_times": ["a crystal's r²SCAN+rVV10 relaxation in VASP, with steps from PET-MAD (6 atoms): 218 s on 8 vCPUs (AMD EPYC).", "a search of the faces with the learned potential PET-MAD, 5 runs (36 to 92 atoms): 163 to 912 s each on 16 vCPUs (AMD EPYC, Intel Xeon).", "a film's r²SCAN+rVV10 relaxation in VASP, with steps from PET-MAD, 3 runs (36 atoms): 621 to 879 s each on 16 vCPUs (AMD EPYC).", "a film's r²SCAN+rVV10 relaxation in VASP, with steps from PET-MAD, 9 runs (92 atoms): 1,272 to 2,210 s each on 32 vCPUs (AMD EPYC, Intel Xeon).", "relaxations with the learned potential PET-MAD, 3 runs (36 to 92 atoms): 23 to 84 s each on 8 vCPUs (AMD EPYC, Intel Xeon).", "a film's single points in VASP, in r²SCAN+rVV10, r²SCAN, PBEsol and the LDA, with Bader's charges by critic2 (92 atoms): 1,779 s on 32 vCPUs (AMD EPYC).", "a film's one-shot HSE06 single point in VASP, after one in r²SCAN+rVV10 (92 atoms): 1,981 s on 32 vCPUs (Intel Xeon).", "a crystal's single points in VASP, in r²SCAN+rVV10, r²SCAN, PBEsol and the LDA, with Bader's charges by critic2, 3 runs (6 to 12 atoms): 161 to 269 s each on 8 vCPUs (AMD EPYC).", "a crystal's one-shot HSE06 single point in VASP, after one in r²SCAN+rVV10, 3 runs (6 to 12 atoms): 209 to 368 s each on 8 vCPUs (AMD EPYC).", "a film's single points in VASP, in r²SCAN+rVV10, r²SCAN, PBEsol and the LDA, with Bader's charges by critic2 (36 atoms): 928 s on 16 vCPUs (AMD EPYC).", "a film's one-shot HSE06 single point in VASP, after one in r²SCAN+rVV10 (36 atoms): 725 s on 16 vCPUs (AMD EPYC).", "a film's HSE06 single point in VASP, after one in r²SCAN+rVV10 (36 atoms): 5,758 s on 32 vCPUs (Intel Xeon).", "a crystal's HSE06 single point in VASP, after one in r²SCAN+rVV10 (6 atoms): 2,402 s on 16 vCPUs (AMD EPYC).", "a molecule's r²SCAN+rVV10 relaxation in VASP, and its single points in the other functionals (2 atoms): 496 s on 16 vCPUs (AMD EPYC)."]}